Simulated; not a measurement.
{"formula": "IrSiS", "space_group": "P2_1", "property": "spin–orbit splittings at the band edges", "method": {"name": "r²SCAN with spin–orbit coupling", "program": "dft", "known_error": "In our tests on 11 semiconductors with no atom heavier than tellurium, r²SCAN's split-off energies were typically 5% under the measured ones (in Carrier and Wei, arXiv:cond-mat/0403409), while its gaps are usually too narrow, and its spin splittings have had only one test against measurement (Sakano et al., arXiv:1205.3005)."}, "notes": ["The bands, and so the gap, were made self-consistent with spin–orbit coupling, with no atom moved.", "The ground state's gap with the coupling is from another run, whose band edges were sought in another way.", "Coordinates of k are in the reciprocal axes of the conventional cell."], "structure": {"cell": {"a": 5.876, "b": 5.864, "c": 5.974, "beta": 112.9}, "sites": [["Ir", "2a", 0.2221, 0, 0.4557], ["Ir", "2a", 0.2284, 0.5012, 0.956], ["Si", "2a", 0.162, 0.8666, 0.0631], ["Si", "2a", 0.3447, 0.3718, 0.3783], ["S", "2a", 0.1656, 0.6138, 0.5585], ["S", "2a", 0.3459, 0.1054, 0.877]], "relaxed_in": "r²SCAN", "starting_structure": "a calculated one from the Alexandria database"}, "values": {"r²SCAN_gap_without_the_coupling_eV": 1.08, "r²SCAN_gap_with_the_coupling_eV": 0.97, "valence_top_at": "near k = (0.29, 0.46, −0.56)", "conduction_bottom_at": "near k = (0.01, 0, −0.07)", "valence_spin_splitting_meV": 56, "conduction_spin_splitting_meV": 46, "conduction_spin_splitting_coefficient_α_eV_Å": 0.35}, "ground_state": {"method": "r²SCAN", "program": "dft", "energy_above_hull_meV_per_atom": 41, "magnetic_order": "none"}, "notes_on_the_results": {"notes": ["Without the coupling, neither edge is a threefold level that lies clear of the other bands, so no split-off energy is given.", "Spins at the valence edge: the band's two branches lie 56 meV apart. The edge is a valley away from the k-points at which time reversal makes them meet, so it has no linear coefficient. Of such points the band comes nearest to the edge at the zone-boundary point k = (0, 0.5, 0.5), 33 meV lower, near which its branches part by 2αk, with α of 0.39 eV Å along [0 1 0] and next to nothing across it.", "Spins at the conduction edge: the band's two branches lie 46 meV apart. The edge lies 0.074 Å⁻¹ from Γ, where time reversal makes them meet, and 12 meV lower than the band there. Near Γ they part by 2αk, with a linear coefficient α of 0.35 eV Å along [2 0 3] and next to nothing across it. The spins keep mostly to one axis, roughly along [1 0 0]. Their component along it makes up 99% of their squared length, with each direction of k weighted by its splitting squared. Rashba's pattern makes up 47% of the spins' squared length, with the same weights.", "The remaining notes are on the crystal's structure and ground state.", "The crystal lies 41 meV per atom above another structure of this formula, one built by analogy with a form of IrSiTe, in space group P2_1/c.", "At its size, the gap in r²SCAN is typically 20 to 40% too narrow, by our tests, and can be under half the real one."]}, "run_times": {"this_property": ["r²SCAN+SOC single point with band energies (12 atoms, 48 k-points, with a search for the band edges over many further k-points): 46 s on 16 vCPUs (AMD EPYC)."]}}